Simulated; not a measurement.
{"material": "amorphous Al₂Ti₂O₇ on InAs", "family": "amorphous insulators on silicon, germanium and other cubic channels", "design": {"channel": "InAs", "host": "Ti", "guest": "Al", "share": 0.5, "nitrogen": 0}, "what": "one periodic stack of amorphous Al₂Ti₂O₇ and InAs(001), with two interfaces", "formula": "Al30In48Ti30As40O117", "method": "A stack is periodic, with two abrupt interfaces on InAs(001), and has no native oxide, interlayer, hydrogen or fixed charge. Both of the channel's faces end in In. The insulator has just enough extra anions to take the electrons of the faces' cut bonds. The insulator was melted and quenched between the faces by the learned potential PET-MAD, with every mass set to 25 u, under restraints that keep the channel whole, its back bonds free of anions, the anions apart and the film unpolarised. Then r²SCAN relaxed it for up to about eight steps at one k-point, with the channel's inner planes held, and lined up the two sides by the potentials at their atoms. The insulator's edges are medians over 6 cells of the glass alone, which PET-MAD quenched and r²SCAN relaxed. They are from PBE0 with 1/ε∞ of exact exchange, in one snapshot of PET-MAD's zero-point and 300 K vibrations. The channel's edges are HSE06's at r²SCAN's lattice, with the valence edge raised as spin–orbit coupling raises r²SCAN's. The code is our DFT code, but for the channel's lattice and spin–orbit shift and the glass's ε∞, which are VASP's.", "check_against_measurements": {"summary": "This method failed its check, against internal photoemission from one group on 12 channels and photoemission from seven groups on silicon. Between channels, a change in the insulator's conduction edge over the channel's valence edge was 0.68 eV off (root mean square), where 0.5 was allowed and predicting no change gives 0.70. A change of insulator was 0.69 eV off for electrons, against 0.64, and 0.87 for holes, against 0.92. Without silica, both were about twice as far off as predicting no change. Against internal photoemission, the conduction edges of insulators other than silica lay 0.5 eV too low on silicon, on average, and 0.5 eV too high on germanium. Barriers for holes were 0.7 eV too high on average, and Al₂O₃'s and HfO₂'s on silicon 0.9 to 2.3 eV too high. Nine of the alloy channels weren't compared, SiGe among them. The channel's gap, which the barrier for electrons subtracts, is unchecked, as are the density, the permittivity and the bonds.", "properties": {}}, "caveats": ["The potential feels no long-range field, and it sets where the ions near the interface end up, and so the interface's dipole. Melting eight pairs again in r²SCAN moved their mean barriers by up to 0.7 eV, and the standard errors leave that out.", "A stack has a gap if r²SCAN gives it over 0.3 eV at its one k-point. The others are averaged in, and the mean is unsound if they are the majority.", "By our own rule, a cell is partly crystallised if its cations' strongest Bragg peak is over half a perfect crystal's. Glassy ones have 0.15 to 0.4 of it, and some lie between.", "The hybrid's gaps of these glasses can miss those of real films by about 2 eV either way. Silica's is 9.9 eV against a measured 8.9 (Afanas'ev and Stesmans, 2000)."], "against_photoemission": "This very pair wasn't compared. In the check's Al₂O₃ on InAs, the insulator's conduction edge over the channel's valence edge is 0.26 eV above one group's measured value, and the barrier for holes is 0.80 eV above what follows from that group's gap of the insulator. This design may miss by another amount.", "this_stack": {"electron_barrier_ev": 2.653, "hole_barrier_ev": 2.681, "r2scan_gap_at_one_k_point_ev": 1.318}, "mean_of_all_stacks": {"electron_barrier_ev": 2.378, "hole_barrier_ev": 2.954, "percent_with_a_gap": 100.0}, "partly_crystallised": false, "strongest_bragg_peak_of_the_cations": 0.186, "mean_atom_of_the_channel_faces": {"bonds_to_insulator_anions": 2.625, "bonds_to_insulator_cations": 0.625, "bonds_along_the_face": 0.0, "share_with_under_four_bonds": 0.0}, "largest_force_left_ev_angstrom": 0.318, "quench_ps": 14.1, "structure_from_learned_potential": {"lattice_angstrom": [[12.219, 0.0, 0.0], [0.0, 12.219, 0.0], [0.0, 0.0, 31.855]], "sites_fractional": [["In", 0.996, 0.0102, 0.469], ["In", 0.261, 0.2572, 0.4741], ["In", 0.9665, 0.478, 0.481], ["In", 0.2732, 0.7593, 0.4821], ["In", 0.5095, 0.0136, 0.4767], ["In", 0.7364, 0.2577, 0.4814], ["In", 0.4772, 0.5047, 0.4839], ["In", 0.7582, 0.7582, 0.4792], ["As", 0.1207, 0.3821, 0.4344], ["As", 0.3773, 0.1262, 0.4281], ["As", 0.1295, 0.8696, 0.4337], ["As", 0.3731, 0.6286, 0.4301], ["As", 0.6175, 0.3895, 0.435], ["As", 0.8652, 0.1404, 0.4302], ["As", 0.6292, 0.8807, 0.4309], ["As", 0.8718, 0.623, 0.4319], ["In", 0.0032, 0.2542, 0.3838], ["In", 0.2492, 0.9979, 0.3835], ["In", 0.0012, 0.7476, 0.3844], ["In", 0.2467, 0.5006, 0.3834], ["In", 0.5046, 0.2558, 0.3839], ["In", 0.751, 0.0034, 0.383], ["In", 0.5047, 0.7552, 0.3838], ["In", 0.7473, 0.5005, 0.3836], ["As", 0.125, 0.125, 0.3356], ["As", 0.375, 0.375, 0.3356], ["As", 0.125, 0.625, 0.3356], ["As", 0.375, 0.875, 0.3356], ["As", 0.625, 0.125, 0.3356], ["As", 0.875, 0.375, 0.3356], ["As", 0.625, 0.625, 0.3356], ["As", 0.875, 0.875, 0.3356], ["In", 0.0, 0.0, 0.2877], ["In", 0.25, 0.25, 0.2877], ["In", 0.0, 0.5, 0.2877], ["In", 0.25, 0.75, 0.2877], ["In", 0.5, 0.0, 0.2877], ["In", 0.75, 0.25, 0.2877], ["In", 0.5, 0.5, 0.2877], ["In", 0.75, 0.75, 0.2877], ["As", 0.125, 0.375, 0.2397], ["As", 0.375, 0.125, 0.2397], ["As", 0.125, 0.875, 0.2397], ["As", 0.375, 0.625, 0.2397], ["As", 0.625, 0.375, 0.2397], ["As", 0.875, 0.125, 0.2397], ["As", 0.625, 0.875, 0.2397], ["As", 0.875, 0.625, 0.2397], ["In", 0.0, 0.25, 0.1918], ["In", 0.25, 0.0, 0.1918], ["In", 0.0, 0.75, 0.1918], ["In", 0.25, 0.5, 0.1918], ["In", 0.5, 0.25, 0.1918], ["In", 0.75, 0.0, 0.1918], ["In", 0.5, 0.75, 0.1918], ["In", 0.75, 0.5, 0.1918], ["As", 0.125, 0.125, 0.1438], ["As", 0.375, 0.375, 0.1438], ["As", 0.125, 0.625, 0.1438], ["As", 0.375, 0.875, 0.1438], ["As", 0.625, 0.125, 0.1438], ["As", 0.875, 0.375, 0.1438], ["As", 0.625, 0.625, 0.1438], ["As", 0.875, 0.875, 0.1438], ["In", 0.9959, 0.0012, 0.0949], ["In", 0.2463, 0.2601, 0.0954], ["In", 0.0068, 0.4977, 0.0956], ["In", 0.25, 0.7509, 0.0935], ["In", 0.495, 0.0077, 0.0965], ["In", 0.7546, 0.2435, 0.0949], ["In", 0.4974, 0.5075, 0.0929], ["In", 0.7492, 0.7507, 0.0964], ["As", 0.1409, 0.3942, 0.0443], ["As", 0.3833, 0.148, 0.0491], ["As", 0.1268, 0.8882, 0.0447], ["As", 0.3762, 0.636, 0.0422], ["As", 0.6358, 0.3787, 0.0494], ["As", 0.8732, 0.1172, 0.0434], ["As", 0.6258, 0.8818, 0.0521], ["As", 0.8831, 0.6279, 0.0463], ["In", 0.0132, 0.2518, 0.0067], ["In", 0.2433, 0.0423, 0.0024], ["In", 0.026, 0.7335, 0.0004], ["In", 0.2768, 0.5068, 0.9831], ["In", 0.5112, 0.2668, 0.997], ["In", 0.7198, 0.0068, 0.9941], ["In", 0.4714, 0.8069, 0.0], ["In", 0.7944, 0.4654, 0.0054], ["O", 0.5813, 0.9017, 0.7219], ["Ti", 0.1374, 0.739, 0.9196], ["Al", 0.8352, 0.7036, 0.6762], ["O", 0.5037, 0.6989, 0.8613], ["Al", 0.3581, 0.3183, 0.5564], ["O", 0.7862, 0.9271, 0.9395], ["O", 0.059, 0.23, 0.816], ["Al", 0.3625, 0.9557, 0.5502], ["Ti", 0.3766, 0.2272, 0.8626], ["O", 0.2494, 0.715, 0.7178], ["O", 0.3111, 0.4334, 0.5862], ["Ti", 0.0604, 0.3044, 0.711], ["Ti", 0.0867, 0.0595, 0.6865], ["Ti", 0.453, 0.791, 0.629], ["O", 0.3801, 0.3716, 0.5052], ["O", 0.1488, 0.3535, 0.755], ["O", 0.8679, 0.8919, 0.4923], ["O", 0.3926, 0.449, 0.7519], ["O", 0.1962, 0.0493, 0.8053], ["Al", 0.4998, 0.9617, 0.7639], ["Ti", 0.1176, 0.9231, 0.8101], ["O", 0.6464, 0.8596, 0.885], ["O", 0.3617, 0.5511, 0.9202], ["O", 0.85, 0.1125, 0.6281], ["O", 0.0537, 0.2641, 0.9028], ["O", 0.8785, 0.3342, 0.6023], ["Al", 0.5808, 0.5866, 0.8393], ["Al", 0.6931, 0.5846, 0.9158], ["Ti", 0.8564, 0.5238, 0.8374], ["O", 0.6419, 0.0969, 0.6935], ["Ti", 0.8998, 0.4817, 0.7424], ["O", 0.6026, 0.6802, 0.9447], ["O", 0.168, 0.8058, 0.7811], ["O", 0.5994, 0.5122, 0.7266], ["O", 0.9285, 0.0204, 0.6958], ["Al", 0.377, 0.7743, 0.7273], ["O", 0.4233, 0.9211, 0.8875], ["Ti", 0.3485, 0.1374, 0.6907], ["O", 0.6342, 0.8745, 0.5513], ["Ti", 0.3966, 0.4194, 0.8055], ["O", 0.914, 0.8242, 0.6767], ["O", 0.3985, 0.867, 0.505], ["O", 0.1813, 0.5792, 0.6103], ["Ti", 0.1908, 0.1918, 0.7813], ["O", 0.0423, 0.5297, 0.7361], ["O", 0.5352, 0.9404, 0.8194], ["Ti", 0.5349, 0.7633, 0.542], ["O", 0.3978, 0.7518, 0.9424], ["O", 0.3126, 0.2766, 0.8127], ["Al", 0.1288, 0.9027, 0.5981], ["Al", 0.7192, 0.8856, 0.7119], ["O", 0.1979, 0.802, 0.6266], ["O", 0.2121, 0.3999, 0.9293], ["O", 0.7221, 0.7346, 0.7092], ["O", 0.6151, 0.138, 0.4991], ["Ti", 0.3257, 0.5864, 0.5742], ["O", 0.6455, 0.2666, 0.64], ["O", 0.2835, 0.1808, 0.9023], ["O", 0.6323, 0.0642, 0.8955], ["Ti", 0.8336, 0.6291, 0.5835], ["Ti", 0.1406, 0.1144, 0.5427], ["O", 0.8593, 0.3695, 0.5096], ["Al", 0.5501, 0.9493, 0.909], ["O", 0.9788, 0.7466, 0.7472], ["Ti", 0.2569, 0.4898, 0.8826], ["O", 0.3921, 0.3751, 0.8758], ["O", 0.3774, 0.827, 0.6753], ["O", 0.3115, 0.2951, 0.6549], ["O", 0.5422, 0.289, 0.9284], ["O", 0.419, 0.4051, 0.9747], ["O", 0.0424, 0.1976, 0.5695], ["O", 0.29, 0.1834, 0.7409], ["O", 0.2225, 0.9827, 0.5644], ["O", 0.5509, 0.4582, 0.8116], ["O", 0.7734, 0.242, 0.9118], ["O", 0.667, 0.2979, 0.756], ["O", 0.92, 0.3477, 0.7218], ["Ti", 0.6068, 0.6578, 0.7375], ["O", 0.6317, 0.1435, 0.9768], ["Ti", 0.6828, 0.8542, 0.6071], ["Al", 0.5252, 0.0017, 0.6802], ["Ti", 0.2367, 0.6903, 0.6582], ["O", 0.0489, 0.8012, 0.5671], ["O", 0.6086, 0.6926, 0.5028], ["Al", 0.6476, 0.4298, 0.7694], ["Al", 0.7944, 0.3744, 0.5604], ["O", 0.5558, 0.5232, 0.8998], ["O", 0.0143, 0.9966, 0.537], ["Ti", 0.9207, 0.8787, 0.5459], ["O", 0.368, 0.9483, 0.9761], ["Al", 0.6477, 0.192, 0.9244], ["O", 0.4646, 0.6592, 0.7146], ["Al", 0.7537, 0.9606, 0.8843], ["Ti", 0.1072, 0.6816, 0.7406], ["O", 0.4524, 0.0624, 0.5392], ["O", 0.4038, 0.8466, 0.5815], ["O", 0.1034, 0.9366, 0.7201], ["Ti", 0.9619, 0.897, 0.7293], ["Al", 0.8923, 0.9588, 0.6448], ["O", 0.0393, 0.9824, 0.6291], ["Al", 0.4421, 0.508, 0.7044], ["O", 0.1441, 0.4244, 0.8428], ["Ti", 0.0282, 0.3279, 0.8539], ["O", 0.6434, 0.0783, 0.593], ["O", 0.1601, 0.6027, 0.789], ["O", 0.7875, 0.7032, 0.9187], ["O", 0.1507, 0.1755, 0.975], ["O", 0.49, 0.4342, 0.6593], ["Al", 0.8966, 0.7524, 0.8877], ["O", 0.7456, 0.9337, 0.6589], ["O", 0.5583, 0.9026, 0.6387], ["O", 0.8826, 0.5678, 0.6879], ["Al", 0.8393, 0.3603, 0.9243], ["Ti", 0.7017, 0.1332, 0.6414], ["O", 0.0832, 0.1648, 0.7334], ["Al", 0.8403, 0.9389, 0.8079], ["O", 0.317, 0.7775, 0.8428], ["O", 0.8366, 0.9101, 0.5917], ["O", 0.474, 0.2664, 0.5821], ["Al", 0.4743, 0.6524, 0.9146], ["O", 0.6894, 0.2802, 0.5476], ["Ti", 0.246, 0.4229, 0.6446], ["Ti", 0.1974, 0.7124, 0.8302], ["Ti", 0.0891, 0.6489, 0.5698], ["Al", 0.6007, 0.0707, 0.8282], ["Ti", 0.5755, 0.1677, 0.5557], ["Al", 0.594, 0.1927, 0.7348], ["O", 0.9076, 0.3579, 0.974], ["O", 0.3029, 0.5229, 0.6789], ["O", 0.9931, 0.7633, 0.9301], ["Ti", 0.9552, 0.2165, 0.6145], ["Ti", 0.4934, 0.2924, 0.6495], ["O", 0.1993, 0.868, 0.9281], ["O", 0.421, 0.0215, 0.7198], ["O", 0.5745, 0.0923, 0.7732], ["O", 0.1575, 0.6545, 0.9678], ["Al", 0.18, 0.2532, 0.9288], ["O", 0.5772, 0.7274, 0.598], ["O", 0.8947, 0.4112, 0.8753], ["O", 0.3721, 0.6554, 0.6217], ["O", 0.329, 0.5316, 0.8306], ["O", 0.9791, 0.9531, 0.7916], ["O", 0.4402, 0.6055, 0.5388], ["O", 0.7765, 0.5027, 0.7786], ["O", 0.8426, 0.7258, 0.5408], ["O", 0.7712, 0.7152, 0.6255], ["O", 0.5028, 0.1668, 0.848], ["O", 0.4828, 0.2485, 0.7053], ["O", 0.0284, 0.5696, 0.531], ["Al", 0.4521, 0.8277, 0.8365], ["O", 0.104, 0.8204, 0.8553], ["O", 0.2571, 0.2201, 0.5421], ["O", 0.0948, 0.4201, 0.6634], ["Al", 0.1085, 0.4672, 0.7874], ["O", 0.9643, 0.4527, 0.8002], ["O", 0.1757, 0.6246, 0.8812], ["Al", 0.3394, 0.8781, 0.9292], ["O", 0.9681, 0.6003, 0.6108], ["O", 0.1305, 0.1247, 0.4869], ["O", 0.7562, 0.4752, 0.9413], ["O", 0.8042, 0.9084, 0.7553], ["Al", 0.0158, 0.5464, 0.6615], ["O", 0.4561, 0.107, 0.6485], ["O", 0.607, 0.6667, 0.7914], ["O", 0.7471, 0.0299, 0.8325], ["O", 0.042, 0.2132, 0.661], ["O", 0.226, 0.0745, 0.6679], ["Al", 0.4701, 0.4159, 0.9216], ["O", 0.5846, 0.8969, 0.9595], ["O", 0.7189, 0.566, 0.8583], ["O", 0.8578, 0.8717, 0.8586], ["O", 0.9259, 0.644, 0.8518], ["O", 0.2291, 0.6715, 0.5394], ["O", 0.0945, 0.6579, 0.6788], ["Al", 0.6868, 0.8022, 0.9345], ["O", 0.7605, 0.5117, 0.5697], ["O", 0.4192, 0.8361, 0.7732]]}, "structure_after_r2scan": {"lattice_angstrom": [[12.219, 0.0, 0.0], [0.0, 12.219, 0.0], [0.0, 0.0, 31.855]], "sites_fractional": [["In", 0.9968, 0.9964, 0.4701], ["In", 0.2596, 0.2432, 0.4753], ["In", 0.9629, 0.4609, 0.4799], ["In", 0.2716, 0.7426, 0.4825], ["In", 0.51, 0.0001, 0.478], ["In", 0.7355, 0.2421, 0.4832], ["In", 0.4798, 0.4894, 0.4842], ["In", 0.7563, 0.7426, 0.4805], ["As", 0.1216, 0.371, 0.4349], ["As", 0.3792, 0.1163, 0.4291], ["As", 0.132, 0.8595, 0.4342], ["As", 0.3751, 0.6158, 0.4305], ["As", 0.6198, 0.3774, 0.436], ["As", 0.8664, 0.1294, 0.4317], ["As", 0.6301, 0.8701, 0.4319], ["As", 0.8723, 0.6127, 0.4322], ["In", 0.9991, 0.2485, 0.3842], ["In", 0.2469, 0.9944, 0.3839], ["In", 0.9981, 0.7431, 0.385], ["In", 0.2432, 0.496, 0.3838], ["In", 0.5013, 0.2512, 0.3845], ["In", 0.7475, 0.9987, 0.3837], ["In", 0.5008, 0.7502, 0.3843], ["In", 0.7437, 0.4959, 0.3839], ["As", 0.125, 0.125, 0.3356], ["As", 0.375, 0.375, 0.3356], ["As", 0.125, 0.625, 0.3356], ["As", 0.375, 0.875, 0.3356], ["As", 0.625, 0.125, 0.3356], ["As", 0.875, 0.375, 0.3356], ["As", 0.625, 0.625, 0.3356], ["As", 0.875, 0.875, 0.3356], ["In", 0.0, 0.0, 0.2877], ["In", 0.25, 0.25, 0.2877], ["In", 0.0, 0.5, 0.2877], ["In", 0.25, 0.75, 0.2877], ["In", 0.5, 0.0, 0.2877], ["In", 0.75, 0.25, 0.2877], ["In", 0.5, 0.5, 0.2877], ["In", 0.75, 0.75, 0.2877], ["As", 0.125, 0.375, 0.2397], ["As", 0.375, 0.125, 0.2397], ["As", 0.125, 0.875, 0.2397], ["As", 0.375, 0.625, 0.2397], ["As", 0.625, 0.375, 0.2397], ["As", 0.875, 0.125, 0.2397], ["As", 0.625, 0.875, 0.2397], ["As", 0.875, 0.625, 0.2397], ["In", 0.0, 0.25, 0.1918], ["In", 0.25, 0.0, 0.1918], ["In", 0.0, 0.75, 0.1918], ["In", 0.25, 0.5, 0.1918], ["In", 0.5, 0.25, 0.1918], ["In", 0.75, 0.0, 0.1918], ["In", 0.5, 0.75, 0.1918], ["In", 0.75, 0.5, 0.1918], ["As", 0.125, 0.125, 0.1438], ["As", 0.375, 0.375, 0.1438], ["As", 0.125, 0.625, 0.1438], ["As", 0.375, 0.875, 0.1438], ["As", 0.625, 0.125, 0.1438], ["As", 0.875, 0.375, 0.1438], ["As", 0.625, 0.625, 0.1438], ["As", 0.875, 0.875, 0.1438], ["In", 0.9953, 0.001, 0.0947], ["In", 0.2465, 0.2579, 0.0952], ["In", 0.0061, 0.4979, 0.0951], ["In", 0.2498, 0.749, 0.093], ["In", 0.497, 0.0049, 0.0963], ["In", 0.7544, 0.2426, 0.0948], ["In", 0.4963, 0.5075, 0.093], ["In", 0.7481, 0.7507, 0.0966], ["As", 0.135, 0.3865, 0.044], ["As", 0.3785, 0.1391, 0.0487], ["As", 0.1213, 0.8821, 0.0444], ["As", 0.3695, 0.6267, 0.0418], ["As", 0.6286, 0.3721, 0.0495], ["As", 0.8663, 0.1104, 0.0432], ["As", 0.6181, 0.8722, 0.0514], ["As", 0.874, 0.6212, 0.0461], ["In", 0.0057, 0.2438, 0.0067], ["In", 0.236, 0.035, 0.0023], ["In", 0.0142, 0.7295, 0.0011], ["In", 0.2681, 0.4889, 0.9835], ["In", 0.5053, 0.2563, 0.9972], ["In", 0.7118, 0.9952, 0.994], ["In", 0.4588, 0.797, 0.9992], ["In", 0.7875, 0.4558, 0.0055], ["O", 0.5722, 0.8963, 0.7198], ["Ti", 0.1306, 0.7057, 0.9237], ["Al", 0.8244, 0.6917, 0.6781], ["O", 0.4926, 0.6826, 0.8608], ["Al", 0.3607, 0.2986, 0.5569], ["O", 0.775, 0.9134, 0.9395], ["O", 0.0525, 0.218, 0.8152], ["Al", 0.3648, 0.9342, 0.5519], ["Ti", 0.3695, 0.2124, 0.8638], ["O", 0.2499, 0.6906, 0.7134], ["O", 0.31, 0.4123, 0.5866], ["Ti", 0.0525, 0.2925, 0.711], ["Ti", 0.0798, 0.0473, 0.6877], ["Ti", 0.4585, 0.7571, 0.6269], ["O", 0.3824, 0.3553, 0.5063], ["O", 0.138, 0.3441, 0.7555], ["O", 0.871, 0.8742, 0.4927], ["O", 0.3908, 0.4256, 0.7507], ["O", 0.1928, 0.0421, 0.8001], ["Al", 0.4904, 0.9433, 0.7645], ["Ti", 0.1117, 0.9187, 0.7945], ["O", 0.6347, 0.8461, 0.8851], ["O", 0.3495, 0.5376, 0.9194], ["O", 0.8505, 0.0963, 0.6242], ["O", 0.0449, 0.2492, 0.9018], ["O", 0.882, 0.3242, 0.603], ["Al", 0.5722, 0.5714, 0.8394], ["Al", 0.6822, 0.572, 0.916], ["Ti", 0.8469, 0.5108, 0.8375], ["O", 0.6816, 0.0852, 0.7016], ["Ti", 0.8906, 0.4695, 0.7422], ["O", 0.5908, 0.6673, 0.9446], ["O", 0.1789, 0.7892, 0.7745], ["O", 0.594, 0.4902, 0.7271], ["O", 0.9217, 0.0063, 0.6938], ["Al", 0.3758, 0.7487, 0.7264], ["O", 0.4109, 0.9079, 0.8878], ["Ti", 0.3442, 0.1167, 0.6938], ["O", 0.6329, 0.8516, 0.549], ["Ti", 0.3905, 0.4004, 0.8046], ["O", 0.9077, 0.8097, 0.6762], ["O", 0.4013, 0.8437, 0.507], ["O", 0.1758, 0.5567, 0.6092], ["Ti", 0.1843, 0.186, 0.7807], ["O", 0.0328, 0.5185, 0.7372], ["O", 0.52, 0.9271, 0.82], ["Ti", 0.5303, 0.7434, 0.5389], ["O", 0.3851, 0.7364, 0.942], ["O", 0.3037, 0.2616, 0.8139], ["Al", 0.1304, 0.8826, 0.5992], ["Al", 0.7051, 0.9406, 0.7116], ["O", 0.2005, 0.7832, 0.6283], ["O", 0.2039, 0.386, 0.928], ["O", 0.7154, 0.707, 0.7119], ["O", 0.6161, 0.1221, 0.5014], ["Ti", 0.3222, 0.5647, 0.5734], ["O", 0.6401, 0.2301, 0.6392], ["O", 0.2761, 0.1649, 0.9031], ["O", 0.6209, 0.05, 0.8959], ["Ti", 0.8258, 0.6134, 0.5849], ["Ti", 0.1432, 0.0958, 0.5436], ["O", 0.856, 0.3562, 0.5104], ["Al", 0.5373, 0.9353, 0.9087], ["O", 0.979, 0.7396, 0.7473], ["Ti", 0.2481, 0.4767, 0.8808], ["O", 0.3831, 0.3605, 0.8758], ["O", 0.395, 0.8178, 0.6769], ["O", 0.3146, 0.2717, 0.6536], ["O", 0.5297, 0.2727, 0.9279], ["O", 0.4132, 0.3949, 0.9746], ["O", 0.0455, 0.1822, 0.5697], ["O", 0.2815, 0.186, 0.7383], ["O", 0.2246, 0.9621, 0.5657], ["O", 0.5433, 0.4417, 0.8128], ["O", 0.7627, 0.2301, 0.9121], ["O", 0.6613, 0.2809, 0.7602], ["O", 0.9118, 0.336, 0.7207], ["Ti", 0.6042, 0.6385, 0.7378], ["O", 0.6244, 0.1324, 0.9771], ["Ti", 0.6811, 0.8385, 0.6051], ["Al", 0.4759, 0.9422, 0.6791], ["Ti", 0.2253, 0.6611, 0.6561], ["O", 0.0499, 0.7823, 0.5681], ["O", 0.6048, 0.6695, 0.5006], ["Al", 0.6404, 0.4138, 0.771], ["Al", 0.7936, 0.3598, 0.5616], ["O", 0.5454, 0.5095, 0.9], ["O", 0.0166, 0.9789, 0.5383], ["Ti", 0.9231, 0.8603, 0.5459], ["O", 0.3497, 0.9323, 0.9746], ["Al", 0.6377, 0.1779, 0.9242], ["O", 0.462, 0.636, 0.7117], ["Al", 0.7425, 0.9461, 0.8843], ["Ti", 0.105, 0.6686, 0.7401], ["O", 0.4542, 0.0407, 0.5406], ["O", 0.4028, 0.8224, 0.5829], ["O", 0.0904, 0.9319, 0.7278], ["Ti", 0.9433, 0.8854, 0.7295], ["Al", 0.8928, 0.9391, 0.6431], ["O", 0.0401, 0.9611, 0.6304], ["Al", 0.4438, 0.4858, 0.704], ["O", 0.1321, 0.4123, 0.8432], ["Ti", 0.017, 0.3144, 0.8534], ["O", 0.6443, 0.0457, 0.5922], ["O", 0.1456, 0.5945, 0.7907], ["O", 0.7762, 0.6908, 0.919], ["O", 0.1432, 0.1681, 0.9753], ["O", 0.4938, 0.4099, 0.6595], ["Al", 0.8853, 0.7382, 0.8877], ["O", 0.7424, 0.9304, 0.6565], ["O", 0.5595, 0.8738, 0.6371], ["O", 0.8759, 0.5541, 0.6873], ["Al", 0.8279, 0.3489, 0.9244], ["Ti", 0.7048, 0.1004, 0.6416], ["O", 0.0741, 0.1539, 0.7336], ["Al", 0.83, 0.9277, 0.808], ["O", 0.3063, 0.7678, 0.843], ["O", 0.8374, 0.8907, 0.5912], ["O", 0.4732, 0.2431, 0.5838], ["Al", 0.4627, 0.6382, 0.9143], ["O", 0.6928, 0.2595, 0.5506], ["Ti", 0.2424, 0.3975, 0.644], ["Ti", 0.1813, 0.7171, 0.8284], ["Ti", 0.085, 0.6286, 0.5687], ["Al", 0.59, 0.0556, 0.8279], ["Ti", 0.5797, 0.1465, 0.5584], ["Al", 0.6011, 0.1732, 0.7355], ["O", 0.8993, 0.3487, 0.9737], ["O", 0.3019, 0.4954, 0.6773], ["O", 0.9854, 0.7397, 0.9293], ["Ti", 0.9545, 0.2028, 0.6135], ["Ti", 0.4911, 0.2697, 0.6495], ["O", 0.1852, 0.839, 0.9247], ["O", 0.3959, 0.9975, 0.7253], ["O", 0.5684, 0.0726, 0.7725], ["O", 0.146, 0.6331, 0.9735], ["Al", 0.1713, 0.24, 0.9277], ["O", 0.5757, 0.7021, 0.5947], ["O", 0.8851, 0.3989, 0.8758], ["O", 0.3673, 0.6312, 0.622], ["O", 0.3206, 0.5111, 0.8286], ["O", 0.9629, 0.9488, 0.7891], ["O", 0.4377, 0.5869, 0.5392], ["O", 0.7685, 0.4883, 0.7792], ["O", 0.8404, 0.7073, 0.5415], ["O", 0.7645, 0.7033, 0.6263], ["O", 0.4948, 0.1542, 0.8468], ["O", 0.4876, 0.2176, 0.7042], ["O", 0.028, 0.5509, 0.5294], ["Al", 0.4424, 0.8091, 0.8354], ["O", 0.0921, 0.8319, 0.8424], ["O", 0.2599, 0.2007, 0.5432], ["O", 0.0891, 0.4032, 0.6633], ["Al", 0.0969, 0.458, 0.7881], ["O", 0.9538, 0.4383, 0.8003], ["O", 0.1655, 0.6141, 0.8792], ["Al", 0.324, 0.8606, 0.9274], ["O", 0.9624, 0.581, 0.6095], ["O", 0.1322, 0.1091, 0.4881], ["O", 0.7444, 0.4626, 0.942], ["O", 0.7908, 0.9028, 0.754], ["Al", 0.0054, 0.5273, 0.6604], ["O", 0.4475, 0.0652, 0.6518], ["O", 0.6025, 0.6483, 0.7923], ["O", 0.7354, 0.0163, 0.8327], ["O", 0.0375, 0.1958, 0.661], ["O", 0.219, 0.0554, 0.6707], ["Al", 0.4611, 0.4017, 0.9212], ["O", 0.5714, 0.8841, 0.9592], ["O", 0.7099, 0.5516, 0.8591], ["O", 0.8465, 0.8578, 0.8583], ["O", 0.9165, 0.6311, 0.8516], ["O", 0.2271, 0.6526, 0.5397], ["O", 0.0858, 0.6375, 0.6778], ["Al", 0.6746, 0.7893, 0.9347], ["O", 0.7532, 0.4953, 0.5707], ["O", 0.4229, 0.8073, 0.7726]]}, "definitions": "The barrier for holes is the channel's valence edge less the insulator's, and that for electrons is the insulator's conduction edge less the channel's. By our own rule, the glass's valence edge passes over one filled level for every 20 anions, which in oxides usually puts it 0.2 to 0.7 eV under the highest, and with nitrogen can put it further. Its conduction edge passes over up to as many empty levels that are spread over fewer than ten atoms.", "run_times": ["r²SCAN and HSE06 on the channel's crystal in our DFT code (8 atoms): 52 s on 16 vCPUs (AMD EPYC).", "melt, quench and vibrations of the glass with PET-MAD, 6 runs (110 atoms): 818 to 1,363 s each on 4 vCPUs (Intel Xeon).", "r²SCAN relaxation of the glass in our DFT code, 6 runs (110 atoms): 114 to 442 s each on 16 vCPUs (AMD EPYC, Intel Xeon).", "levels of the glass in our DFT code, once with HSE06 and twice with dielectric-dependent PBE0, 6 runs (110 atoms): 258 to 387 s each on 16 vCPUs (AMD EPYC, Intel Xeon).", "melt and quench of the insulator on the channel with PET-MAD, 10 runs (265 atoms): 647 to 1,801 s each on 16 vCPUs (AMD EPYC, Intel Xeon).", "r²SCAN relaxation of the stack in our DFT code, 10 runs (265 atoms): 311 to 1,133 s each on 16 vCPUs (AMD EPYC, Intel Xeon)."]}